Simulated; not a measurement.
{"formula": "NaNpW2O8", "space_group": "I-4", "property": "magnetic ordering temperature, exchange couplings and magnons", "method": {"name": "r²SCAN+U (U = 1 eV on Np and 3 eV on W) fit to collinear orders' energies, with a classical Monte Carlo", "program": "The DFT code and UppASD 6.0.2", "known_error": "Our tests had too few crystals with such spins to give its error."}, "notes": ["These values belong to the calculated collinear order, which may well not be the real one, and another order would have others.", "The couplings are from the energies of collinear orders, with the relaxed crystal held. 6 runs were made, in cells of up to 24 atoms. The k-meshes have 32 to 36 points. The order's distortion, which is averaged out of the structure, is left out of these runs too. It lowers the calculated order, so the model can understate that order's stability and its ordering temperature.", "The Curie–Weiss temperature is much rougher than an ordering temperature, and can have the wrong sign where couplings compete.", "With the same couplings, quantum spins S would have mean-field and Curie–Weiss temperatures (S + 1)/S times as large as these classical ones.", "With a U the couplings and magnons may still be too strong. Classical spins order too low, which can hide that in the temperature.", "The remaining notes are on the crystal's structure and ground state.", "The ground state's moments on neptunium are the spins alone, without the orbital moments that spin–orbit coupling brings. The real moments on neptunium, and their order, may be quite different, or they may vanish.", "With spin–orbit coupling a gap in r²SCAN+U is usually too narrow, so it needn't be nearer the real one than the gap without.", "r²SCAN+U can choose the wrong magnetic order, or give one to a crystal that really has none."], "caution": "The crystal's structure or ground state is in some doubt; see the notes after the results.", "structure": {"cell": {"a": 5.324, "c": 11.463}, "sites": [["Na", "2a", 0, 0, 0], ["Np", "2c", 0, 0.5, 0.25], ["W", "2b", 0, 0, 0.5], ["W", "2d", 0, 0.5, 0.75], ["O", "8g", 0.1472, 0.236, 0.4122], ["O", "8g", 0.1558, 0.7376, 0.8337]], "relaxed_in": "r²SCAN+U (U = 1 eV on Np and 3 eV on W)", "starting_structure": "a calculated one from the Open Quantum Materials Database"}, "values": {"curie_temperature_K": null}, "ground_state": {"method": "r²SCAN+U", "program": "dft", "energy_above_hull_meV_per_atom": 0, "magnetic_order": "ferromagnetic", "kind_of_order_is_decided_in_this_method": false}, "notes_on_the_results": {"notes": ["Because of the f moments of Np, none of the figures below is given as a value.", "They are fitted to E = −Σ J e·e over pairs of unit vectors, so a positive J favours parallel spins. There are 3 couplings, out to 7.5 Å, which take in those of longer bonds. They have as many terms as there are energies, so nothing tests the fit. The spins are Np 4.0 μB, by the orders' net moments. Spin–orbit coupling is left out, and the functional describes the f moments of Np badly, so what follows may be far from the truth.", "The chief couplings in meV, each with the first atom's number of such neighbours: Np–Np 0.00 (4 at 5.32 Å), +0.04 (8 at 6.86 Å), +0.04 (4 at 7.53 Å).", "All of one atom's couplings add up to: Np +0.47 meV.", "In the model this order is stable against every small turn, so no spiral, canting or other order lies lower.", "In a classical Monte Carlo (UppASD) it orders at 1.5 K, against 1.8 K in mean field. The Curie–Weiss temperature is +1.8 K for these classical spins.", "Magnons, by UppASD's linear spin-wave theory without anisotropy: their band is 0.36 meV wide, and the stiffness D of ħω = Dq² is 1.9 meV Å², the geometric mean of three principal values that run from 1.6 to 2.8. That is an exchange stiffness A of 0.02 pJ/m.", "The remaining notes are on the crystal's structure and ground state.", "The magnetic order is undecided, since the lowest states are too close to rank with confidence.", "The gap depends on the order: in r²SCAN+U and on the same k-points, another state, with opposed spins and no net moment, has a gap that is 0.15 eV wider.", "An order of the f orbitals strains the crystal by up to 0.4% and shifts atoms by up to 0.02 Å, which is averaged out in the structure that is given."]}, "run_times": {"this_property": ["r²SCAN+U single point, 4 runs (24 atoms, spin-polarised): from 58 s (36 k-points) to 76 s (32 k-points) on 16 vCPUs (Intel Xeon), summing to 4.5 min.", "r²SCAN+U single point, 2 runs (24 atoms, 36 k-points, spin-polarised): 2.9 to 3.3 min each on 4 vCPUs (Intel Xeon).", "UppASD, classical Heisenberg Monte Carlo temperature scan with the model's ground state and spin waves (1 spin and 8 couplings per cell, supercells of some thousands of spins): 13 s on 16 vCPUs (Intel Xeon).", "Together these used 1.7 vCPU-hours."]}}